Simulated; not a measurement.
{"formula": "Rb3MoH7", "space_group": "Fmm2", "property": "magnetic ground state among collinear orders", "method": {"name": "r²SCAN", "program": "dft", "known_error": "On insulators without a U in our tests, it told rightly whether a magnet has a net moment or is an antiferromagnet in 124 of 135, missed measured ordered moments by 0.4 μB on average, and gave an order to 9 of 22 that really have none. Its competing phases and elements may have used any of our builds. Put on one zero, their energies agreed within 0.13 meV per atom in nine of ten, but about one magnetic run in fifty ended in another state."}, "notes": ["The moments are spins alone, and a site's is that within a sphere whose radius is about 0.4 of its atom's shortest bond."], "caution": "Some of these results are doubtful; see the notes after them.", "values": {"magnetic_order": "antiferromagnetic", "kind_of_order_is_decided_in_this_method": true, "net_moment_μB_per_formula_unit": 0.0, "site_moments_μB": {"Mo": [0.77, -0.77]}, "list_of_orders": [{"order": "the ground state's order (spins opposed in all of the Mo–Mo pairs at 6.28 Å and all at 6.41 Å)", "energy_meV_per_magnetic_atom": -2.2}, {"order": "spins opposed in all of the Mo–Mo pairs at 6.28 Å and none at 6.41 Å", "energy_meV_per_magnetic_atom": -2.2}, {"order": "spins opposed in none of the Mo–Mo pairs at 6.28 Å and all at 6.41 Å", "energy_meV_per_magnetic_atom": -1.8}, {"order": "spins opposed in half of the Mo–Mo pairs at 6.28 Å and half at 6.41 Å", "energy_meV_per_magnetic_atom": -1.7}, {"order": "parallel spins", "energy_meV_per_magnetic_atom": 0}]}, "structure": {"cell": {"a": 8.992, "b": 9.353, "c": 8.77}, "sites": [["Rb", "4a", 0, 0, 0], ["Rb", "8b", 0.25, 0.25, 0.2337], ["Mo", "4a", 0, 0, 0.4784], ["H", "4a", 0, 0, 0.6855], ["H", "8c", 0, 0.2003, 0.4772], ["H", "8d", 0.1119, 0, 0.3123], ["H", "8d", 0.1925, 0, 0.5351]], "relaxed_in": "r²SCAN", "starting_structure": "a calculated one from the Alexandria database"}, "ground_state": {"method": "r²SCAN", "program": "dft", "energy_above_hull_meV_per_atom": 33}, "notes_on_the_results": {"notes": ["By their coarse meshes of k-points, the list's energies can be several meV off.", "Spins are opposed in all of the Mo–Mo pairs at 6.28 Å and in all at 6.41 Å. The spins form alternating (001) layers, 4.4 Å apart. With its spins parallel, the net moment is 2.00 μB per formula unit, which counts the spin outside the spheres too.", "This is the lowest state found from six collinear starts. The list's distances and energies, per Mo, are from rougher runs with fewer k-points, on the structure relaxed from parallel spins. With the full k-points, and relaxed only where that promised a gain, this state lies 2.2 meV per Mo below parallel spins. Relaxing this order promised next to no gain, so its structure is the one to which the parallel start relaxed. The list leaves out the state without moments, which lies at +1201.", "Without a U, the gap in r²SCAN of a compound with moments on an open d shell can be several times too narrow."]}}